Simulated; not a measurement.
{"formula": "C15H9Br3N2O2", "space_group": "P1", "property": "orbital make-up of the electronic states", "method": {"name": "r²SCAN+rVV10, with Löwdin's projections of the states", "program": "our DFT code", "known_error": "In our tests on 61 crystals, our DFT code and VASP agreed within 0.05 eV on a centre and 1 point on a share nine times in ten, but another choice of orbitals often changes a share by 10 to 60% of itself, and typically moves a centre by 0.1 eV, or by 0.3 for an early metal's d and 0.7 for a metal's p."}, "notes": ["Our DFT code projects the states on free atoms' orbitals, made orthogonal by Löwdin's method, and our own script averages over energy, so counts and shares are approximate.", "A shell's centre is the mean energy of the middle 80% of its filled states, over all its element's atoms, and its marks are the means around their 10% and 90% points. Its count includes its share of the bonds, so a formally empty shell has one too.", "Energies are from the valence-band top, and states are counted down to −12 eV. A shell may have gaps between its marks, so its centre is a mean and needn't be a level. Weight in a distant band can pull a mark far out, and the centre too.", "The shares of the highest filled and the lowest empty state are means over any states that are degenerate with them. Those within 0.3 eV can differ, since a flatter band nearby can outweigh that state.", "The rest of the states lies in shells that aren't named, such as most elements' outer s, or in no orbital, as between the atoms.", "These states are calculated without spin–orbit coupling, which would split Br 4p.", "The remaining notes are on the crystal's structure and ground state.", "In a crystal of molecules, the gap in r²SCAN+rVV10 was typically 35 to 45% narrower than by G₀W₀ in our tests."], "caution": "Some of these results are doubtful; see the notes after them.", "values": {"filled_shells": {"C 2p": {"electrons_per_atom": 2.6, "centre_eV": -5.2, "lower_mark_eV": -9.7, "upper_mark_eV": -1.1}, "H 1s": {"electrons_per_atom": 0.6, "centre_eV": -5.79, "lower_mark_eV": -10.0, "upper_mark_eV": -3.4}, "O 2p": {"electrons_per_atom": 4.7, "centre_eV": -3.71, "lower_mark_eV": -8.1, "upper_mark_eV": -0.9}, "N 2p": {"electrons_per_atom": 3.5, "centre_eV": -5.39, "lower_mark_eV": -11.0, "upper_mark_eV": -1.3}, "Br 4p": {"electrons_per_atom": 5.0, "centre_eV": -2.46, "lower_mark_eV": -5.6, "upper_mark_eV": -0.9}}, "shares_within_0.3_eV_of_the_valence_band_top_percent": {"C 2p": 53, "Br 4p": 24, "O 2p": 15, "N 2p": 6, "the rest": 2}, "shares_within_0.3_eV_of_the_conduction_band_bottom_percent": {"C 2p": 75, "O 2p": 9, "N 2p": 8, "Br 4p": 2, "H 1s": 1, "the rest": 6}, "shares_of_the_highest_filled_state_percent": {"C 2p": 49, "Br 4p": 30, "O 2p": 16, "N 2p": 3, "the rest": 2}, "shares_of_the_lowest_empty_state_percent": {"C 2p": 74, "O 2p": 10, "N 2p": 7, "Br 4p": 2, "H 1s": 1, "the rest": 6}}, "structure": {"cell": {"a": 8.948, "b": 9.555, "c": 10.557, "alpha": 72.32, "beta": 73.32, "gamma": 63.63}, "sites": [["C", "1a", 0, 0, 0], ["C", "1a", 0.0007, 0.738, 0.0318], ["C", "1a", 0.0202, 0.42, 0.3601], ["C", "1a", 0.0206, 0.0589, 0.342], ["C", "1a", 0.0489, 0.3822, 0.8332], ["C", "1a", 0.0554, 0.6535, 0.3644], ["C", "1a", 0.0833, 0.8827, 0.3652], ["C", "1a", 0.1746, 0.937, 0.9795], ["C", "1a", 0.1783, 0.6717, 0.012], ["C", "1a", 0.1862, 0.324, 0.3819], ["C", "1a", 0.221, 0.5561, 0.3895], ["C", "1a", 0.2647, 0.7729, 0.9836], ["C", "1a", 0.2863, 0.3914, 0.3974], ["C", "1a", 0.2904, 0.8886, 0.5684], ["C", "1a", 0.3218, 0.627, 0.4124], ["C", "1a", 0.3277, 0.8663, 0.4368], ["C", "1a", 0.3862, 0.9409, 0.6108], ["C", "1a", 0.429, 0.4489, 0.9928], ["C", "1a", 0.4479, 0.7082, 0.9491], ["C", "1a", 0.4595, 0.9021, 0.3462], ["C", "1a", 0.5215, 0.9691, 0.5202], ["C", "1a", 0.5234, 0.2735, 0.0078], ["C", "1a", 0.562, 0.9528, 0.3851], ["C", "1a", 0.7018, 0.4757, 0.915], ["C", "1a", 0.7749, 0.464, 0.7811], ["C", "1a", 0.8053, 0.4357, 0.0078], ["C", "1a", 0.9139, 0.9002, 0.0244], ["C", "1a", 0.9487, 0.4172, 0.74], ["C", "1a", 0.9546, 0.5828, 0.3513], ["C", "1a", 0.982, 0.3886, 0.9701], ["H", "1a", 0.0081, 0.0963, 0.4339], ["H", "1a", 0.1086, 0.1023, 0.2624], ["H", "1a", 0.1573, 0.4046, 0.0391], ["H", "1a", 0.2358, 0.1967, 0.3872], ["H", "1a", 0.245, 0.0117, 0.9582], ["H", "1a", 0.3585, 0.9571, 0.7133], ["H", "1a", 0.4142, 0.3201, 0.417], ["H", "1a", 0.4343, 0.2163, 0.0343], ["H", "1a", 0.5982, 0.2277, 0.0882], ["H", "1a", 0.6102, 0.2424, 0.9146], ["H", "1a", 0.8034, 0.9243, 0.323], ["H", "1a", 0.7771, 0.9501, 0.0398], ["H", "1a", 0.8266, 0.6566, 0.3327], ["H", "1a", 0.8976, 0.1129, 0.3115], ["H", "1a", 0.9291, 0.1267, 0.9962], ["H", "1a", 0.9329, 0.6611, 0.053], ["H", "1a", 0.9416, 0.3673, 0.3481], ["H", "1a", 1.0062, 0.4072, 0.6362], ["O", "1a", 0.0756, 0.3471, 0.0638], ["O", "1a", 0.4635, 0.5551, 0.4411], ["O", "1a", 0.5375, 0.7841, 0.9154], ["O", "1a", 0.6859, 0.9866, 0.2941], ["N", "1a", 0.241, 0.7943, 0.4001], ["N", "1a", 0.2643, 0.5093, 0.0188], ["N", "1a", 0.5218, 0.5418, 0.9545], ["N", "1a", 0.9917, 0.8172, 0.3499], ["Br", "1a", 0.1086, 0.8435, 0.69], ["Br", "1a", 0.2854, 0.3156, 0.7715], ["Br", "1a", 0.5011, 0.8785, 0.1672], ["Br", "1a", 0.6392, 0.5083, 0.6546], ["Br", "1a", 0.6564, 0.0328, 0.581], ["Br", "1a", 0.7024, 0.4466, 0.1893]], "relaxed_in": "r²SCAN+rVV10", "starting_structure": "a measured one from the Crystallography Open Database"}, "ground_state": {"method": "r²SCAN+rVV10", "program": "our DFT code", "energy_above_hull_meV_per_atom": 297, "magnetic_order": "none"}, "notes_on_the_results": {"notes": ["What a shell has below the lowest energy that is counted, as in the 2s bands of N, O and F, is left out, so its count can be short. That limit may run through a band here, so the marks and centres of H 1s and N 2p may depend on it."]}, "run_times": {"this_property": ["Our DFT code, r²SCAN+rVV10 single point with density of states (62 atoms, 36 k-points, 294-point k-mesh for the density of states): 12 min on 16 vCPUs (Intel Xeon)."]}}